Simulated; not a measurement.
{"formula": "V12CoSi3", "space_group": "Pmmm", "property": "optical response and colour of a metal", "method": {"name": "r²SCAN", "program": "dft", "known_error": "In our tests on 21 metals, its reflectance near 633 nm missed the measured one by 4 percentage points in the median, but by 19 to 28 in copper, TiN and AuAl₂, and in an earlier test by 38 in VN."}, "notes": ["The spectrum is that of independent particles, without local fields or spin–orbit coupling. The free electrons' damping isn't calculated, but taken as 0.1 eV. The transitions between bands are smeared by 0.1 eV, and their lifetimes, which would smooth peaks and dips, are left out.", "A reflectance is a flat surface's at normal incidence, and the colour is that of its mirror reflection in daylight. They and ε are means over polarisations. The film is free-standing and has that mean ε, and the sunlight is AM1.5G. The sphere is far smaller than the wavelength, and a value for a range is a mean over photon energy.", "The lowest plasmon is taken as the first energy at which ε₁ rises through zero with an ε₂ under 2, or under 5 if that zero is sharp. The strongest peak of energy loss can lie far higher. Over 8 eV ε₁ often grazes zero, so the plasmon can be many eV wide, and another zero could have counted. Its energy hasn't been tested against measurement.", "The remaining notes are on the crystal's structure and ground state.", "r²SCAN puts the magnetic metals Cr, Fe and Co too low in energy beside many of their compounds, so one that has been made can seem unstable, most of all where that element is among its competing phases."], "values": {"unscreened_plasma_energy_of_free_electrons_eV": 2.35, "least_unscreened_plasma_energy_over_polarisations_eV": 2.16, "polarisation_of_plasmon_and_onset": "along b", "lowest_plasmon_eV": 20.1, "interband_onset_eV": null, "reflectance_percent": {"450 nm": 59, "550 nm": 62, "633 nm": 65, "650 nm": 65}, "permittivity_at_633_nm": {"ε1": -6.5, "ε2": 32}, "interband_ε2": {"0.5 eV": 115, "0.75 eV": 73, "1 eV": 58, "1.25 eV": 48, "1.5 eV": 50, "2 eV": 31, "3 eV": 20, "5 eV": 10}, "plasmonic_quality_−ε1/ε2_at_633_nm": 0.2, "colour_CIELAB": {"L*": 83, "a*": 1, "b*": 3, "C*": 3}, "sunlight_absorbed_by_an_opaque_piece_percent": 35, "daylight_through_a_10_nm_film_percent": 15, "width_of_hyperbolic_range_eV": 0.0, "absorption_of_a_small_sphere_in_water_um2_per_um3": {"400 to 700 nm": 11, "700 to 1350 nm": 3.0}, "mean_interband_ε2_from_800_to_2500_nm": 63}, "structure": {"cell": {"a": 4.645, "b": 4.659, "c": 9.347}, "sites": [["V", "2m", 0, 0.2528, 0], ["V", "2n", 0, 0.2436, 0.5], ["V", "2s", 0.5, 0, 0.1168], ["V", "2s", 0.5, 0, 0.3693], ["V", "4x", 0.2505, 0.5, 0.248], ["Co", "1f", 0.5, 0.5, 0], ["Si", "1h", 0.5, 0.5, 0.5], ["Si", "2q", 0, 0, 0.2506]], "relaxed_in": "r²SCAN", "starting_structure": "a guess, made by putting other elements into another crystal's structure, and relaxing or resizing it with learned potentials"}, "ground_state": {"method": "r²SCAN", "program": "dft", "energy_above_hull_meV_per_atom": 6, "magnetic_order": "none"}, "notes_on_the_results": {"notes": ["The free electrons' plasma energy is 2.35 eV (2.4 along a, 2.5 along b and 2.2 along c). The plasmon is given for light polarised along b, where the crystal conducts best. That polarisation's ε₁ first rises through zero at 0.44 eV, but with an ε₂ of 127 that is too damped to count as a plasmon. The lowest zero that is sharp, or has little loss, is the plasmon at 20.10 eV.", "For light polarised along b, the ε₂ of the transitions between bands is already over 1 at 0.3 eV, the lowest energy that is looked at, so no onset is given. A clear window, in which it stays under 1 just above the plasmon, is looked for only where the plasmon lies under 5 eV.", "At 633 nm, depending on the polarisation, it reflects 66% along a, 65% along b and 63% along c, a contrast of 3 points.", "The absorption of a small sphere of it in water has no strong, clear peak between 0.5 and 5 eV, but rises to 51 μm² per μm³ by 5 eV. The sphere's plasmon needs ε₁ near −3.5 and a small ε₂.", "From 0.75 eV to 1.15 eV, ε₁ is negative for one polarisation and positive for another, and that is the widest of several such stretches. But to count as hyperbolic it has to be larger in size than ε₂ in both, and no such range is 0.05 eV wide. Within that stretch it comes nearest at 0.84 eV, where ε is 5.7 + 66i along a, −4.1 + 69i along b and −0.58 + 67i along c."]}, "run_times": {"this_property": ["r²SCAN single point with independent-particle optics (16 atoms, 294 k-points, 147-point k-mesh for the optics, 224 bands, k·p interpolation between the k-points): 2.7 min on 4 vCPUs (AMD EPYC)."]}}